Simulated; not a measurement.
{"material": "GaN with Ca on 12.5% of the cation sites and Hf on 12.5% of the cation sites, stress-free", "series": ["GaN with 6 X on cation sites and 6 Hf on cation sites, in a cell of 48 formula units, stress-free: the element X changes", "GaN with 6 Ca on cation sites and 6 X on cation sites, in a cell of 48 formula units, stress-free: the element X changes", "GaN with n Ca on cation sites and n Hf on cation sites, in a cell of 48 formula units, stress-free: the number n changes"], "method": "Plane-wave PAW DFT in our DFT code, with static nuclei, in a neutral periodic cell of 48 formula units, Ga36Ca6Hf6N48. Structures were searched with the learned potential PET-MAD, which also proposed the steps, and relaxed on r²SCAN+rVV10's forces at the k-point (¼, ¼, ¼). Values in r²SCAN, PBEsol and LDA are each relaxed again in that functional, on its own lattice, and HSE06's are single points on the r²SCAN+rVV10 structures. Energies, gaps and charges are taken on four k-points that include Γ, after a search for lower electronic states, which also tries spin in the main method, and in the others if the gap is narrow. A gap is between the last filled and the first empty level there, a defect's included. The smooth cutoff is centred at 570 eV, or 510 eV in HSE06. The cell's size and c/a are free, and it keeps its hexagonal shape. The cations are in one fixed quasi-random arrangement. Coordinations are Hoppe's effective ones, with their weighted bond lengths. The dopants' and vacancies' sites aren't searched again in the reversed state, so it can differ in energy. Uniform reversal is a climbing elastic band on which the columns of atoms along c are held in step. The atoms are otherwise free. A barrier is its top over the starting state. That top wasn't tested for a second unstable direction, so a lower way may lie beside it. The polarisation is half the charge that a reversal moves along c, by Berry phases. Those phases, and the images' and the reversed state's energies, are at (¼, ¼, ¼). The steepest slope is the field along c at which the band's own path would run downhill throughout. Nothing is relaxed in a field, so it only estimates the intrinsic coercive field. Real films switch by nuclei and moving walls, at lower fields. The free path holds no atoms, and its barrier depends on the cell's size. It was searched with PET-MAD, on which its way between the saddles rests. The other methods have only the saddle that is highest in the main one.", "known_errors": ["The checks against measurements give mean differences, for r²SCAN+rVV10 unless another method is named. Our marks were set beforehand. A value's is in brackets, and changes between compositions or stresses have to be within 50% of their size, with 80% going the right way.", "The polarisation, against the remanent one of AlScN, AlBN, AlYN, AlGdN, GaScN and ZnMgO films: 7% off on 15 values (mark 10%); the changes are 37% off; 6 of 6 go the right way. This met our marks.", "The steepest slope of a uniform reversal's energy against its polarisation, in stress-free cells, against alloy films' coercive fields: 4.0 times as large on 9 values (mark 50%). This missed our marks. In clamped AlScN it's 6 times. Films switch by nuclei and moving walls.", "That slope's relative changes, against those of coercive fields: the changes are 39% off; 12 of 14 go the right way. This met our marks.", "Barriers have no measured values. Other dopants weren't checked, nor the effects of vacancies.", "VASP's r²SCAN+rVV10 differs by 1% on 6 barriers (of 228 meV per formula unit on average).", "In undoped crystals, on 24 barriers (of 409 meV per formula unit on average), the differences from the RPA are 3% for r²SCAN+rVV10, 4% for r²SCAN, 8% for PBEsol, 4% for LDA and 2% for HSE06.", "The free path is searched twice, the second time harder, and the lower sound one is kept. ", "Our DFT code warns that the Berry phases' mesh is coarse, but 2×2×4 k-points changed 7 polarisations by 0.2% at most.", "Another quasi-random arrangement of the dopants changed 12 uniform barriers by 4% on average, and 19 meV per formula unit at most."], "starting_state": {"r²SCAN+rVV10": {"a_A": 3.31, "c_A": 5.247, "c_over_a": 1.585, "mean_u": 0.3843, "least_and_most_buckling_of_a_column_A": [0.3, 0.74], "volume_per_cation_site_A3": 24.89, "by_element": {"Ga": {"coordination": 3.9, "bond_A": 1.957, "bader_charge_e": 1.64}, "Hf": {"coordination": 4.0, "bond_A": 2.05, "bader_charge_e": 2.32}, "Ca": {"coordination": 4.0, "bond_A": 2.273, "bader_charge_e": 1.45}, "N": {"coordination": 3.7, "bond_A": 1.98, "bader_charge_e": -1.7}}}, "gap_eV": {"r²SCAN+rVV10": 1.57, "HSE06": 2.39}}, "uniform_reversal": {"by the layered hexagonal structure": {"motion": "Each buckled layer flattens, and buckles the other way.", "barrier_meV_per_formula_unit": {"r²SCAN+rVV10": 278.3, "r²SCAN": 288.2, "PBEsol": 257.5, "LDA": 262.5, "HSE06": 285.7}, "polarisation_uC_per_cm2": {"r²SCAN+rVV10": 118.6, "r²SCAN": 118.3, "PBEsol": 118.6, "LDA": 120.7}, "steepest_slope_as_a_field_there_and_back_MV_per_cm": {"r²SCAN+rVV10": [24.4, 24.7], "r²SCAN": [25.2, 25.3], "PBEsol": [22.7, 22.9], "LDA": [23.1, 23.5]}, "reversed_state's_energy_meV_per_formula_unit": {"r²SCAN+rVV10": -3.2, "r²SCAN": -2.5, "PBEsol": -2.7, "LDA": -3.4}, "r²SCAN+rVV10": {"anions'_mean_travel_against_the_cations_A": 1.216, "effective_charge_of_an_anion_over_that_travel_e": -3.03, "images": {"charge_switched_uC_per_cm2": [0.0, 5.8, 15.1, 29.9, 52.9, 83.3, 117.8, 152.6, 183.4, 206.7, 221.6, 231.0, 237.2], "energy_meV_per_formula_unit": [0.0, 11.6, 45.1, 100.3, 174.9, 247.3, 278.2, 247.1, 174.2, 99.4, 43.1, 8.7, -3.2], "largest_force_left_eV_per_A": 0.03}}, "top": {"r²SCAN+rVV10": {"a_A": 3.445, "c_A": 4.678, "c_over_a": 1.358, "mean_u": 0.4997, "least_and_most_buckling_of_a_column_A": [-0.01, 0.01], "volume_per_cation_site_A3": 24.04, "by_element": {"Ga": {"coordination": 3.7, "bond_A": 1.975, "bader_charge_e": 1.66}, "Hf": {"coordination": 4.6, "bond_A": 2.1, "bader_charge_e": 2.37}, "Ca": {"coordination": 4.7, "bond_A": 2.281, "bader_charge_e": 1.43}, "N": {"coordination": 3.7, "bond_A": 2.01, "bader_charge_e": -1.72}}}, "gap_eV": {"r²SCAN+rVV10": 1.49, "HSE06": 2.28}}}}, "lowest_free_path_found": {"search": "PET-MAD relaxed 10 paths, towards 1 reversed state. The one that was kept, by its r²SCAN+rVV10 top, began as the route by the layered hexagonal structure, taken by single columns. It has 19 high summits in PET-MAD, of which r²SCAN+rVV10 refined 2.", "barrier_meV_per_formula_unit": {"r²SCAN+rVV10": 75.2, "r²SCAN": 71.7, "PBEsol": 69.1, "LDA": 73.8, "HSE06": 69.8}, "r²SCAN+rVV10": {"barrier_eV_per_cell": 3.61, "barrier_over_the_lowest_uniform_one": 0.27, "columns_at_the_top": {"under a fifth of the way": 17, "on their way": 1, "over four fifths of the way": 6}}, "top": {"r²SCAN+rVV10": {"a_A": 3.316, "c_A": 5.306, "c_over_a": 1.6, "mean_u": 0.445, "least_and_most_buckling_of_a_column_A": [-0.7, 0.71], "volume_per_cation_site_A3": 25.27, "by_element": {"Ga": {"coordination": 3.9, "bond_A": 1.957, "bader_charge_e": 1.64}, "Hf": {"coordination": 4.0, "bond_A": 2.05, "bader_charge_e": 2.33}, "Ca": {"coordination": 4.0, "bond_A": 2.279, "bader_charge_e": 1.45}, "N": {"coordination": 3.7, "bond_A": 1.979, "bader_charge_e": -1.7}}}, "gap_eV": {"r²SCAN+rVV10": 1.58, "HSE06": 2.42}}}, "changes": {"from": "GaN, stress-free", "the barrier to uniform reversal by the layered hexagonal structure, in meV per formula unit": {"r²SCAN+rVV10": -211.9, "r²SCAN": -207.2, "PBEsol": -210.6, "LDA": -224.5, "HSE06": -204.0, "methods_agree_on_the_sign": "yes"}, "the barrier on the lowest free path found, in meV per formula unit": {"r²SCAN+rVV10": -51.0, "r²SCAN": -48.3, "PBEsol": -49.4, "LDA": -52.8, "HSE06": -46.6, "methods_agree_on_the_sign": "yes"}, "the polarisation that reverses by the layered hexagonal structure, in μC/cm²": {"r²SCAN+rVV10": -15.6, "r²SCAN": -15.2, "PBEsol": -15.1, "LDA": -15.9, "methods_agree_on_the_sign": "yes"}}, "r²SCAN+rVV10_structure_at_the_top_by_the_layered_hexagonal_structure": {"cell_A": [[10.335, 0.0, 0.0], [0.0, 11.934, 0.0], [0.0, 0.0, 9.355]], "fractional_positions": {"Ga": "0.9974 0.0038 0.9733; 0.1571 0.2540 0.9692; 0.0009 0.1637 0.2260; 0.1627 0.4123 0.2155; 0.9941 0.9977 0.4682; 0.1568 0.2524 0.4722; 0.9924 0.1669 0.7160; 0.1483 0.4160 0.7233; 0.9971 0.5004 0.9717; 0.0001 0.6693 0.2294; 0.1642 0.9222 0.2283; 0.9932 0.5005 0.4705; 0.1564 0.7500 0.4777; 0.9912 0.6651 0.7135; 0.1599 0.9177 0.7127; 0.3297 0.1729 0.2260; 0.4997 0.4121 0.2273; 0.5060 0.2506 0.4817; 0.3276 0.4975 0.9567; 0.5085 0.7392 0.9546; 0.5012 0.9178 0.2151; 0.5152 0.7506 0.4878; 0.5068 0.9135 0.7281; 0.8399 0.2501 0.9684; 0.6686 0.1636 0.2243; 0.6720 0.9956 0.4681; 0.8314 0.2439 0.4745; 0.6737 0.1619 0.7238; 0.8410 0.4137 0.7201; 0.6735 0.5025 0.9560; 0.8364 0.7502 0.9682; 0.8377 0.9212 0.2158; 0.6740 0.4995 0.4877; 0.8379 0.7565 0.4726; 0.6880 0.6715 0.7186; 0.8383 0.9198 0.7254", "Hf": "0.1531 0.7515 0.9645; 0.5032 0.2592 0.9707; 0.3337 0.6648 0.2202; 0.3230 0.4904 0.4785; 0.8338 0.4118 0.2230; 0.6711 0.6677 0.2242", "Ca": "0.3308 0.0016 0.9717; 0.3383 0.9985 0.4697; 0.3232 0.1665 0.7144; 0.5089 0.4229 0.7188; 0.3342 0.6773 0.7167; 0.6705 0.9983 0.9733", "N": "0.9990 0.0031 0.2218; 0.1581 0.2507 0.2212; 0.9969 0.1627 0.4698; 0.1467 0.4147 0.4586; 0.0003 0.0051 0.7194; 0.1364 0.2615 0.7200; 0.9969 0.1678 0.9723; 0.1613 0.4219 0.9806; 0.0027 0.5051 0.2212; 0.1622 0.7510 0.2111; 0.9970 0.6632 0.4649; 0.1449 0.9055 0.4597; 0.9942 0.5037 0.7201; 0.1399 0.7562 0.7302; 0.9868 0.6587 0.9768; 0.1440 0.9141 0.9810; 0.3323 0.0040 0.2207; 0.5037 0.2505 0.2155; 0.3320 0.1962 0.4591; 0.5113 0.4179 0.4673; 0.3330 0.9714 0.7178; 0.5202 0.2408 0.7367; 0.3239 0.1933 0.9810; 0.5006 0.4329 0.9773; 0.3316 0.4904 0.2320; 0.5021 0.7503 0.2266; 0.3278 0.6680 0.4610; 0.5230 0.9038 0.4605; 0.3077 0.4900 0.7038; 0.5319 0.7506 0.7165; 0.3361 0.6601 0.9789; 0.5008 0.8899 0.9816; 0.6713 0.9993 0.2313; 0.8370 0.2429 0.2302; 0.6661 0.1653 0.4614; 0.8327 0.4143 0.4645; 0.6727 0.0002 0.7106; 0.8314 0.2515 0.7130; 0.6797 0.1842 0.9859; 0.8365 0.4152 0.9788; 0.6610 0.4948 0.2193; 0.8423 0.7566 0.2272; 0.6767 0.6615 0.4619; 0.8356 0.9164 0.4732; 0.6973 0.5130 0.7236; 0.8407 0.7554 0.7137; 0.6758 0.6634 0.9811; 0.8522 0.9054 0.9678"}}, "run_times": ["one route's r²SCAN+rVV10 relaxations and elastic bands in our DFT code, with starts and steps from PET-MAD (96 atoms): 1,719 s on 8 vCPUs (Intel Xeon).", "a search for paths with PET-MAD, and its r²SCAN+rVV10 saddles in our DFT code, 2 runs (96 atoms): 2,442 to 7,986 s each on 16 vCPUs (Intel Xeon, Intel Xeon Platinum 8259CL).", "r²SCAN+rVV10 single points in our DFT code, with a search for lower electronic states and Bader charges (96 atoms): 711 s on 16 vCPUs (Intel Xeon).", "the phases, bands and saddle relaxed again in r²SCAN, in our DFT code, with steps from PET-MAD (96 atoms): 1,206 s on 8 vCPUs (Intel Xeon).", "r²SCAN single points in our DFT code, with a search for lower electronic states (96 atoms): 188 s on 16 vCPUs (AMD EPYC).", "the phases, bands and saddle relaxed again in PBEsol, in our DFT code, with steps from PET-MAD (96 atoms): 527 s on 8 vCPUs (AMD EPYC).", "PBEsol single points in our DFT code, with a search for lower electronic states (96 atoms): 84 s on 16 vCPUs (Intel Xeon).", "the phases, bands and saddle relaxed again in LDA, in our DFT code, with steps from PET-MAD (96 atoms): 744 s on 8 vCPUs (AMD EPYC).", "LDA single points in our DFT code, with a search for lower electronic states (96 atoms): 81 s on 16 vCPUs (Intel Xeon).", "HSE06 single points in our DFT code, with a search for lower electronic states (96 atoms): 4,937 s on 16 vCPUs (Intel Xeon).", "r²SCAN+rVV10 single points in our DFT code, with a search for lower electronic states and Berry phases (96 atoms): 421 s on 16 vCPUs (Intel Xeon 6975P-C).", "r²SCAN single points in our DFT code, with a search for lower electronic states and Berry phases (96 atoms): 989 s on 16 vCPUs (Intel Xeon).", "PBEsol single points in our DFT code, with a search for lower electronic states and Berry phases (96 atoms): 127 s on 16 vCPUs (Intel Xeon).", "LDA single points in our DFT code, with a search for lower electronic states and Berry phases (96 atoms): 219 s on 16 vCPUs (AMD EPYC 9755)."]}